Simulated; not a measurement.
{"defect": "a vacancy of O", "passivant": "2 F", "place": "0.7 Å into the amorphous SiO₂ from interface 1, the Ga face, (0001), of GaN under SiO₂", "stack": "SiO₂ on the polar faces of GaN", "series": ["the passivants of one O vacancy (at O153, a vacancy of O) in a stack of SiO₂ on the polar faces of GaN, by the passivant", "2 F at the O vacancy of amorphous SiO₂ in a stack of SiO₂ on the polar faces of GaN, by its depth at interface 1, the Ga face, (0001), of GaN under SiO₂"], "model": "The clean cell has 266 atoms and is 11.5 × 11.5 Å in the plane. It repeats 12 Å of GaN and 13 Å of amorphous SiO₂, with no vacuum. In the plane the GaN has r²SCAN's lattice constant (a = 3.184 Å). The film is one small, fully bonded network of about 2.3 g/cm³, which stands in for the glass. Interface 1 has 12 Ga–O bonds to the film. Interface 2 has seven N–Si and four N–Ga bonds to the film, with four Ga atoms in the film beside it. Both faces' bonding was chosen by counting electrons, to fill every bond and to offset the crystal's polarisation. The cell has one threefold Ga atom and three threefold O atoms. The cell is one of 48 networks that were annealed by switching bonds under a model of springs, with six H atoms on chosen sorts of site. The learned potential PET-MAD relaxed the lowest, and r²SCAN chose among eight for a low energy, a clean gap, a small field in the channel and a usual density. The cell was aged until 47 anneals and pushes with PET-MAD proposed nothing that r²SCAN put 0.01 eV lower. r²SCAN then relaxed its atoms and its period. A real interface has many local structures, and this is only one.", "method": "Plane-wave PAW DFT in our DFT code, with waves that fade out about a cutoff of 510 eV and end at 561, the one k-point (¼, ¼, ¼) and 0.01 eV of Gaussian smearing. The meta-GGA r²SCAN and the screened hybrid HSE06 each relaxed all the atoms, at a fixed lattice. The learned potential PET-MAD, which knows no charge, relaxed 58 starts of the bare defect and 56 with the passivant, and proposed their forms. Rough neutral single points, and then the relaxed states' orbitals, suggested which charges could be stable with the Fermi level between about -1.0 and 4.8 eV on HSE06's scale below. No charge past ±4 was tried, nor past ±2 in a cell that differs from the clean one only by an O atom or an added H. r²SCAN relaxed the likeliest forms, and any that were built by rule, with the charge +2, +1, 0, −1 or −2 when bare and +2, +1 or 0 with the passivant. In each charge that the bare defect or the passivated one held, it also relaxed any new form among the lowest two that another learned potential found from those forms and 32 or more distortions. For the bare and the passivated defect that search had two rounds, whose starts and forms are counted together, repeats included. The second had more and other distortions, and handed up to twice as many forms to r²SCAN. HSE06 relaxed the lowest of them, and further starts. Each charge's lowest state was then solved again with a free spin and a search for lower electronic states. A charge counts only if it stays at the defect, and its periodic images are removed by this study's own solution of Komsa and Pasquarello's model for layered dielectrics. The single points are only of the charges that HSE06 holds. So small a cell can't show a shallow level. A layer's band edges are calculated apart, in the same functional on a k-mesh, and lined up by the potential at its inner atoms. They are the bulk material's, and lack a thin layer's confinement, though a monolayer's are those of the lone sheet. A crystal's have r²SCAN's shift from spin–orbit coupling, which nothing else has, and a glass's lie in the tails of its bands. No energy has vibrations or temperature.", "known_errors": "Against 10 measured activation energies of H₂'s reaction with dangling bonds and of the H's loss, with zero-point terms, HSE06 was 0.35 eV off on average (16% of their size). That missed our marks, but beat predicting no change between like cases. The others' mean misses were: HISS 0.36 eV (17%), r²SCAN 0.39 eV (18%). At the Si and Ge of a channel, its barriers counted from H₂ in the gas were on average 0.33 eV too low (21%), and its energies to free an H atom 0.48 eV too high (18%). Some of the measured barriers count from H₂ dissolved in the oxide, which could move that first error by 0.1 eV (6%) either way. Those are all in Si, SiGe, SiC or SiO₂, and no other material's, passivant's or step's energy was checked. r²SCAN's anharmonic X–H stretches were on average 2.6% from 12 measured ones, some of them on free surfaces. That failed our check, as it did no better between like cases than predicting no change. Against 10 measured levels of dangling bonds at Si and SiC under SiO₂, HSE06 was 0.58 eV off on average (28% of the gap). That failed our check, as it did no better between like cases than predicting no change. On Si its +1/0 levels were on average 0.31 eV too low (28%), and its 0/−1 levels 0.13 eV too high (12%). On SiC those of a C adatom over a second-layer C, which may not be the measured centre, were 2.01 eV too high (62%). On the hollow site, which was tried afterwards, its +1/0 level was 0.43 eV too low (13%), and its 0/−1 level 0.92 eV too high (28%). Against 46 measured levels of main-group defects in bulk crystals, placed in the middle of such stacks' channels, HSE06 gave a value for 43, and was 0.13 eV off on average (7% of the gap). That missed our marks, but beat predicting no change between like cases. Against 24 measured levels of transition metals placed likewise, HSE06 was 0.18 eV off on average (13% of the gap). That passed our check. Against 9 measured levels in insulators, which are less surely assigned, HSE06 gave a value for 7, and was 0.54 eV off on average (8% of the insulator's calculated gap), mostly too low. That missed our marks, but beat predicting no change between like cases. Against 36 measured valence offsets at insulators, HSE06 was 0.73 eV off on average (36% of their size), mostly too low. That missed our marks, but beat predicting no change between like cases. HSE06's isotropic hyperfine couplings were a median of 22% from 9 measured ones. That missed our marks, but beat predicting no change between like cases. This stack's HSE06 barrier for holes from GaN into amorphous SiO₂, at its (0001) face, is 1.16 eV (53%) under the median of 4 laboratories' measurements, which span 1.4 eV. This stack's HSE06 barrier for holes from GaN into amorphous SiO₂, at its (000-1) face, is 1.60 eV (60%) under the median of 2 laboratories' measurements, which span 1.1 eV. This stack's HSE06 barrier for electrons from GaN into amorphous SiO₂, at its (0001) face, is 0.31 eV (11%) over one laboratory's measurement. This stack's HSE06 barrier for electrons from GaN into amorphous SiO₂, at its (000-1) face, is 1.10 eV (52%) over one laboratory's measurement. A 4×4 k-mesh moved r²SCAN's formation energies of seven defects by up to 0.03 eV (about 1%) in a stack on Si that is 12 Å wide, and a Si vacancy's by 0.18 eV (about 5%) in one of 11 Å. The search for forms had one round unless the method says two, and it can miss a lower one, above all in a glass. After one round, a harder search put some charge over 0.1 eV lower in r²SCAN in 18 of 70 random defects, by 0.55 eV on average (19% of those formation energies) and up to 1.3. After two, a third round did so in 8 of 50 others, by 0.47 eV on average (23% of those formation energies) and up to 1.0. A state with fewer than two unpaired electrons had our DFT code's light search for lower electronic states, and its standard one lowered none of 180 such states. In 139 defects, VASP's r²SCAN levels on the same structures differed by 0.02 eV on average (0.8% of the first layer's HSE06 gap). In 73 cases drawn at random, a wider search from another seed found a passivated form over 0.1 eV lower in r²SCAN for 21, by up to 3.44 eV (74% of its binding energy). In 69 cases, VASP's r²SCAN binding energy on the same structures differed by 0.03 eV on average (0.5%).", "notes": ["The lone interstitial: In HSE06's charge −1 it brings the new bonds Ga157–O213 and Si186–F267. Charge +1 is lower in part of the gap, with holes in a new bond between two of the stack's anions beside the F.", "Bare: In HSE06 these atoms have left their sites in the clean stack, by up to 2.9 Å: in charge −2, O243. The energies and levels of such a charge include that rearrangement.", "Bare: The defect may have further levels in its own layer's wider gap, since a charge whose orbital lies in the bands of GaN can't be kept on it here.", "Bare: At a level outside the gap of GaN, one of the two charges would in time give its carrier to those bands. It stays at the defect here, since this thin cell's gap is wider or its own atoms hold it.", "With the passivant: Other charges were tried only in r²SCAN, which gave none that HSE06 took up. This cell can't show a shallow level.", "With the passivant: The defect may have further levels in its own layer's wider gap, since a charge whose orbital lies in the bands of GaN can't be kept on it here."], "conventions": "Edges, levels and orbitals count from each functional's own valence edge of GaN, where that layer comes nearest to the bare defect, though a lone interstitial inside that layer counts from the edge at its own place. A built-in field makes that edge vary with depth, which moves any energy that changes the charge. A binding energy is what it takes to remove the passivant, and a reaction energy is negative where passivation gives energy off. An energy at an edge or at mid-gap has the Fermi level there in GaN, and each defect in its lowest held charge. Atoms keep their numbers in the clean stack, added ones follow those, and z runs across the layers. Each near atom is at its periodic image nearest the defect, so a bond may cross the cell's edge. An IAO charge is an atom's charge in our DFT code's intrinsic atomic orbitals.", "band_edges_eV": {"HSE06": {"GaN": {"valence": 0.0, "conduction": 3.21}, "amorphous SiO₂": {"valence": -1.04, "conduction": 6.43}}, "HISS": {"GaN": {"valence": 0.0, "conduction": 4.06}, "amorphous SiO₂": {"valence": -1.33, "conduction": 7.21}}, "TASK": {"GaN": {"valence": 0.0, "conduction": 3.11}, "amorphous SiO₂": {"valence": -0.92, "conduction": 7.58}}, "r²SCAN": {"GaN": {"valence": 0.0, "conduction": 2.36}, "amorphous SiO₂": {"valence": -0.76, "conduction": 5.6}}, "G₀W₀ from HSE06, in the bulk crystal, on HSE06's scale, with no like correction to the defect's levels": {"known_error": "G₀W₀'s edges aren't shown to be better than the hybrids'. It has no vertex terms or vibrations, its gap of Si is 1.41 eV, or 26% over the 1.12 measured at room temperature, and a start from r²SCAN made seven crystals' gaps 6 to 15% narrower.", "GaN": {"valence": -0.8, "conduction": 3.11}}}, "binding_energy_eV": {"against 2 free F atoms": {"with both in charge 0": {"HSE06": 10.72, "HISS": 11.09, "r²SCAN": 11.23}, "at the valence edge": {"HSE06": 7.19, "HISS": 6.63, "r²SCAN": 8.88}, "at mid-gap": {"HSE06": 10.41, "HISS": 10.69, "r²SCAN": 11.23}, "at the conduction edge": {"HSE06": 10.72, "HISS": 10.91, "r²SCAN": 11.23}}, "against 2 separate atoms of interstitial F, as found at one place 4.2 Å into the amorphous SiO₂": {"at the valence edge, with that as the fluoride ion": {"HSE06": 5.32, "r²SCAN": 5.29}, "at mid-gap, with that as the fluoride ion": {"HSE06": 5.32, "r²SCAN": 5.27}, "at the conduction edge, with that as the fluoride ion": {"HSE06": 2.42, "r²SCAN": 2.91}, "at the valence edge, with that in its lowest charge, which in HSE06 is +1": {"HSE06": 2.57, "r²SCAN": 4.24}}}, "reaction_energy_at_mid-gap_eV": {"exchanging atoms with F₂ molecules": {"HSE06": -8.85, "HISS": -9.39, "r²SCAN": -9.52}, "from 2 HF, giving off H₂": {"HSE06": -3.04, "HISS": -3.31, "r²SCAN": -3.89}}, "effect on the gap of GaN": {"bare, it has a deep level in the gap; with the passivant, it is neutral across the gap": ["HSE06", "HISS", "r²SCAN"]}, "lowest_held_charges_as_the_Fermi_level_rises_through_that_gap": {"bare": {"HSE06": ["+2", "0"], "HISS": ["+2", "0", "−1"], "TASK": ["+2", "0", "−1"], "r²SCAN": ["+2", "0"]}, "passivated": {"HSE06": ["0"], "HISS": ["0"], "r²SCAN": ["0"]}}, "charge_transition_levels_eV": {"bare": {"+2/+1, which are never the lowest together in HSE06": {"HSE06": 2.02, "HISS": 2.51, "TASK": 1.56, "r²SCAN": 1.37}, "+2/0": {"HSE06": 1.76, "HISS": 2.23, "TASK": 1.3, "r²SCAN": 1.18}, "+1/0, which are never the lowest together in HSE06": {"HSE06": 1.5, "HISS": 1.96, "TASK": 1.03, "r²SCAN": 0.98}, "0/−1": {"HSE06": 3.36, "HISS": 3.87, "TASK": 2.76, "r²SCAN": 2.66}, "−1/−2": {"HSE06": 3.87, "HISS": 4.37, "TASK": 3.6, "r²SCAN": 3.31}}, "passivated": "No deep level was found."}, "agreement_of_the_functionals": {"spread_of_the_binding_energy_at_mid-gap": "0.82 eV, or 8% of HSE06's binding energy", "all_give_the_reaction_with_the_elements_one_sign": true, "all_give_one_effect_on_the_gap": true}, "bare_at_mid-gap_in_HSE06": [{"charge": "+2", "net_spin_moment_mu_B": 0, "atoms": [{"atom": "Si185", "bonds_angstrom": {"O238": 1.542, "O228": 1.568, "O243": 1.57}, "bond_angles_degrees": [117.0, 119.6, 121.8], "iao_charge": 1.84, "iao_charge_in_the_clean_stack": 1.78}, {"atom": "Ga150", "bonds_angstrom": {"N134": 1.866, "N135": 1.879, "N129": 1.894}, "bond_angles_degrees": [114.9, 119.3, 120.8], "iao_charge": 0.94, "iao_charge_in_the_clean_stack": 0.95}, {"atom": "Ga136", "bonds_angstrom": {"N122": 1.868, "N121": 1.886, "N129": 1.892}, "bond_angles_degrees": [116.6, 117.2, 122.1], "iao_charge": 0.96, "iao_charge_in_the_clean_stack": 0.96}], "distances_across_the_defect_angstrom": {"Ga150–Ga136": 3.26, "Si185–Ga150": 3.88, "Si185–Ga136": 4.38}, "largest_move_of_a_host_atom_angstrom": {"within 5 Å": 0.76, "beyond": 0.15}, "localised_orbitals": [{"eV": 2.89, "spin": "both", "filling": 0.0, "share_on_the_near_atoms": 0.46, "largest_shares": {"Ga150": 0.09, "Ga136": 0.09, "N129": 0.05, "N135": 0.04}}, {"eV": 3.55, "spin": "both", "filling": 0.0, "share_on_the_near_atoms": 0.48, "largest_shares": {"Ga136": 0.11, "Ga150": 0.1, "Ga144": 0.06, "N129": 0.05}}, {"eV": 3.75, "spin": "both", "filling": 0.0, "share_on_the_near_atoms": 0.54, "largest_shares": {"Ga150": 0.16, "Ga136": 0.15, "Ga144": 0.1, "N129": 0.04}}], "included_correction_for_periodic_images_eV": 0.52}], "passivated_in_HSE06": [{"charge": "0", "net_spin_moment_mu_B": 0, "atoms": [{"atom": "F267", "bonds_angstrom": {"Si185": 1.685, "Ga150": 2.058}, "bond_angles_degrees": [120.4], "iao_charge": -0.46}, {"atom": "F268", "bonds_angstrom": {"Ga136": 1.772}, "iao_charge": -0.55}, {"atom": "Si185", "bonds_angstrom": {"O238": 1.582, "O228": 1.597, "O243": 1.602, "F267": 1.685}, "bond_angles_degrees": [96.1, 104.8, 111.4, 113.6, 114.4, 114.6], "iao_charge": 1.86, "iao_charge_in_the_clean_stack": 1.78}, {"atom": "Ga150", "bonds_angstrom": {"N129": 1.901, "N134": 1.91, "N135": 1.911, "F267": 2.058}, "bond_angles_degrees": [91.0, 97.7, 111.9, 113.9, 118.3, 122.0], "iao_charge": 0.96, "iao_charge_in_the_clean_stack": 0.95}, {"atom": "Ga136", "bonds_angstrom": {"F268": 1.772, "N122": 1.932, "N129": 1.946, "N121": 1.957}, "bond_angles_degrees": [102.0, 109.0, 109.8, 110.0, 110.3, 115.5], "iao_charge": 1.0, "iao_charge_in_the_clean_stack": 0.96}], "distances_across_the_defect_angstrom": {"Ga150–Ga136": 3.19, "Si185–Ga150": 3.25, "Si185–Ga136": 3.89}, "new_bonds_angstrom": {"Ga136–F268": 1.77, "Ga150–F267": 2.06, "Si185–F267": 1.68}, "largest_move_of_a_host_atom_angstrom": {"within 5 Å": 0.47, "beyond": 0.2}, "included_correction_for_periodic_images_eV": 0.0, "near_atoms_angstrom": {"F267": [-0.67, -0.89, 0.13], "F268": [0.88, 1.27, 0.05], "Si185": [-1.62, 0.13, 1.08], "Ga136": [0.93, 1.05, -1.7], "O228": [-0.75, 0.88, 2.19], "N129": [-0.81, 0.46, -2.35], "Ga150": [-1.21, -1.31, -1.81], "O238": [-2.31, 1.11, 0.05], "N121": [2.29, -0.29, -2.14], "Ga142": [1.88, -2.12, -1.49], "O243": [-2.58, -1.02, 1.65], "Ga145": [-2.18, 1.69, -1.67], "O154": [2.09, -2.5, 0.26], "N135": [0.09, -2.68, -2.14], "Si189": [-0.34, 2.41, 2.59], "O226": [1.23, 2.7, 2.43], "N122": [1.31, 2.85, -2.32], "O242": [-1.05, 3.45, 1.59], "N134": [-2.99, -1.81, -2.28], "Si204": [-3.84, -1.91, 1.07], "H156": [3.11, 3.28, -0.12], "Ga138": [3.08, 3.34, -1.64]}}], "higher_forms_with_the_passivant": {"charge 0": {"r²SCAN": [{"eV_higher": 0.5, "net_spin_moment_mu_B": 0, "new_bonds_angstrom": {"Ga149–F268": 1.76, "Ga150–F267": 2.08, "Si185–F267": 1.69}, "broken_bonds_angstrom": {"Ga149–O152": 3.24}}, {"eV_higher": 0.94, "net_spin_moment_mu_B": 0, "new_bonds_angstrom": {"Ga136–F267": 1.76, "Si185–F268": 1.58}}]}}, "charges_tried_and_not_held_with_the_passivant": {"r²SCAN": {"+2": "a hole lay in the stack's own filled states, wholly or in part", "+1": "a hole lay in the stack's own filled states, wholly or in part"}}, "run_times": ["r²SCAN relaxation in our DFT code, 69 runs (265 to 267 atoms): 59 to 2,345 s each on 16 vCPUs (AMD EPYC, Intel Xeon, Intel Xeon 6975P-C, Intel Xeon Platinum 8259CL).", "search of the defect's forms with the learned potential PET-MAD, 6 runs (265 to 267 atoms): 173 to 504 s each on 16 vCPUs (AMD EPYC, Intel Xeon).", "r²SCAN single point with a search for lower states in our DFT code, 9 runs (265 to 267 atoms): 203 to 795 s each on 16 vCPUs (AMD EPYC, Intel Xeon).", "r²SCAN rough single points on the proposed forms in our DFT code, 18 runs (265 to 267 atoms): 30 to 422 s each on 16 vCPUs (AMD EPYC, Intel Xeon).", "relaxations with a learned potential, and not DFT, 16 runs (265 to 267 atoms): 7 to 16 s each on one shared H100.", "HSE06 relaxation in our DFT code, 6 runs (265 to 267 atoms): 371 to 1,480 s each on 16 vCPUs (AMD EPYC, Intel Xeon).", "HSE06 single point with a search for lower states in our DFT code, 3 runs (265 to 266 atoms): 36 to 57 s each on one H200.", "HSE06 relaxation in our DFT code, 6 runs (265 atoms): 15 to 31 s each on one H200.", "HSE06 single point with a search for lower states in our DFT code, 6 runs (265 to 267 atoms): 870 to 2,597 s each on 32 vCPUs (AMD EPYC, Intel Xeon).", "HISS single point with a search for lower states in our DFT code, 6 runs (265 to 266 atoms): 51 to 100 s each on one H200.", "TASK single point with a search for lower states in our DFT code, 6 runs (265 to 266 atoms): 142 to 506 s each on 16 vCPUs (AMD EPYC, Intel Xeon).", "HSE06 single point with a search for lower states in our DFT code (267 atoms): 41 s on one H100.", "HISS single point with a search for lower states in our DFT code (267 atoms): 56 s on one H100.", "HSE06 relaxation in our DFT code (267 atoms): 826 s on 32 vCPUs (AMD EPYC)."]}